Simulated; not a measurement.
{"formula": "PdPt5As", "space_group": "P4/mmm", "property": "plasma frequency and Fermi velocity", "method": {"name": "r²SCAN", "program": "The DFT code and BoltzTraP2 26.3.1", "known_error": "In our tests on 28 metals, its plasma frequencies missed the measured ones by 13% in the median and were mostly too high, most of all in the magnets Fe and FeSn, at 1.7 and 2.6 times the measured."}, "notes": ["BoltzTraP2 interpolated the bands from 1105 irreducible k-points. The sums over the Fermi surface are at 300 K, without spin–orbit coupling. The plasma frequency is Drude's, unscreened. All electrons are taken to have one mean free path λ, which isn't calculated. Correlations that make electrons heavier are left out."], "structure": {"cell": {"a": 3.912, "c": 7.284}, "sites": [["Pd", "1a", 0, 0, 0], ["Pt", "1c", 0.5, 0.5, 0], ["Pt", "4i", 0, 0.5, 0.2815], ["As", "1b", 0, 0, 0.5]], "relaxed_in": "r²SCAN", "starting_structure": "a calculated one from the Alexandria database"}, "values": {"plasma_frequency_eV": 5.66, "rms_fermi_velocity_1e5_m_per_s": 5.06, "resistivity_times_mean_free_path_1e-16_ohm_m2": 8.82, "lowest_plasma_frequency_eV": 5.51, "highest_plasma_frequency_eV": 5.73, "resistivity_times_mean_free_path_along_best_axis_1e-16_ohm_m2": 8.7, "resistivity_times_mean_free_path_along_worst_axis_1e-16_ohm_m2": 9.07}, "ground_state": {"method": "r²SCAN", "program": "dft", "energy_above_hull_meV_per_atom": 53, "magnetic_order": "none"}, "notes_on_the_results": {"notes": ["The plasma frequency is 5.73 eV in the ab plane and 5.51 along c, with a root mean square of 5.66. On their own k-mesh, these sums have 0.76 states per eV and atom at the Fermi level.", "The resistivity times λ is 8.70 × 10⁻¹⁶ Ω m² in the ab plane and 9.07 along c, with a harmonic mean of 8.82."]}, "run_times": {"this_property": ["r²SCAN single point with band energies, 2 runs (7 atoms, 384 k-points): 16 s (bands at 75 k-points) and 18 s (bands at 175 k-points) on 4 vCPUs (AMD EPYC).", "r²SCAN single point with band energies, 5 runs (7 atoms, 384 k-points): from 9 s (bands at 320 k-points) to 19 s (bands at 1,105 k-points) on 16 vCPUs (AMD EPYC), summing to 59 s.", "BoltzTraP2, band interpolation and Boltzmann transport, 4 runs (7 atoms): from 7 s (7 bands, 75 irreducible k-points) to 18 s (9 bands, 1,105 irreducible k-points) on 4 vCPUs (AMD EPYC), summing to 47 s.", "Together these used 21 vCPU-minutes."]}}